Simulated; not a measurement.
{"reaction": "[Pt(NH₃)(OH)₄(H₂O)] + NH₃ ⇌ [Pt(NH₃)₂(OH)₄] + H₂O", "what": "Exchange of hydroxide, oxide or water for NH₃, to give Pt(IV) with 2 × ammonia, at a net charge of 0", "ligand": {"name": "ammonia", "as_a_neutral_molecule": "NH₃", "SMILES_without_its_movable_protons,_and_with_its_donors_numbered": "[NH3:1]"}, "about": "An equilibrium in water at 25 °C and infinite dilution, of the sort that decides what wet etches, cleans and polishes dissolve and keep in solution. A complex here has one central atom, and is given in its lowest form found, with whatever number of bound waters that has. Ions and ligands are crossed to fill series, so many of these species would really precipitate, polymerise or react further, or form too slowly to be seen, and none of that is considered.", "series": ["Exchange of hydroxide, oxide or water for NH₃, to give M(IV) with 2 × ammonia, at a net charge of 0", "Exchange of hydroxide, oxide or water for L, with a charge of 0, to give Pt(IV) with 2 × L, at a net charge of 0", "Exchange of hydroxide, oxide or water for NH₃, to give Pt(IV) with n × ammonia, at a net charge of 0", "Exchange of hydroxide, oxide or water for NH₃, to give Pt(IV) with 2 × ammonia, at a net charge of q"], "method": {"solvent": "There are two models of the water, both inside a continuum. The fuller one gives each solute 12 explicit outer waters, beyond any that are bound to its centre. The other has no outer waters. The continuum has no hydrogen bonds, and hydrates small or highly charged ions too weakly, so without outer waters a reaction that neutralises charge is often too favourable by many powers of ten.", "structures": "The learned potential OrbMol-v2, with a cheap continuum and corrections from DFT, searched the number of bound waters, the donors, the protons' places, the shape and the conformation. The lowest forms were then relaxed in B3LYP-D4 by PySCF, in C-PCM water with SMD's radii, with def2-SVP on H to F, def2-TZVP on heavier atoms (less the main groups' f functions), and diffuse functions on N, chalcogens and halogens. They were ranked by their free energy in ωB97M-V, the main method, less 8 kJ/mol for each bound water, which is our estimate of its gain from outer waters. The lowest was given outer waters, as were any close second and any likely form with one or two more bound waters, which may last only among outer ones. The lowest of those was then taken, by that method and the potential's vibrations, or by DFT's own where those were in doubt. It's used in every method. The model with no outer waters uses the form from which that cluster was begun, which needn't be its own lowest. Except under its clusters, a species is described below as it is with no outer waters.", "outer_waters": "The learned potential searched about 250 arrangements of the outer waters on that form, and B3LYP-D4 relaxed the whole of the likeliest cluster in which the solute keeps its protons and ligands. Its vibrations are from one-sided differences of DFT's forces, less the potential's estimate of their anharmonic error. A solute X has the chemical potential of X(H₂O)₁₂, less that of (H₂O)₁₂ at a twelfth of the liquid's concentration. One minimum so stands for the liquid's many arrangements. Bound waters may come off as it relaxes, which leaves more than 12 outer ones, and those further ones are subtracted at water's own chemical potential. The solute's conformation isn't searched again among the waters, so it may keep an inner hydrogen bond that they would really open. A free ligand, or an ion with only water's ligands, usually has the mean of two or three independent searches. Any CCSD(T) value with outer waters is ωB97M-V's, plus what CCSD(T) changes in the reaction without them, in which each proton is for this counted as H₃O⁺ less H₂O. There is none if a species has another form among the waters.", "free_energies": "All methods share the terms for nuclear motion: a rigid rotor with B3LYP-D4's unscaled harmonic vibrations, from differences of its forces, with Grimme's free-rotor entropy for modes under about 100 cm⁻¹. Small imaginary wavenumbers, which waters' nearly free turns often give, count as real. The terms include the spin's multiplicity and the symmetry number, which for a complex and its clusters is that of its donors on the nearest ideal polyhedron, halved if it's chiral and its ligand isn't. A linear complex has the whole molecule's, if that is larger. Other forms, conformers and orbital degeneracy aren't counted. Solutes are at 1 mol/L, and water is the pure liquid.", "energies": "Final energies are single points by PySCF, in the def2-TZVPD basis with density fitting, in SMD's continuum of water at 25 °C, with SMD18's radii for Br and I and at least 2 Å for each metal. Elements past Kr have def2's scalar-relativistic core potentials, and there is no other relativity, no spin–orbit coupling and no counterpoise correction. The second continuum is C-PCM, with 1.2 times the van der Waals radii (1.32 Å for H, and at least 2.4 Å for metals) and no surface tensions. The values in a vacuum are on the same structures. There most ions with two or more negative charges don't bind their last electrons, which only the basis holds in. CCSD(T) is a composite estimate of its basis limit in a vacuum, with ωB97M-V's solvation energy added: Hartree–Fock in quadruple zeta, MP2's correlation extrapolated from triple and quadruple zeta (both by PySCF), and Psi4's DLPNO-CCSD(T) less its local MP2 in triple zeta, with its normal cut-offs, but for a tight one on pairs and looser ones on triples. The bases are jun-cc-pV(n+d)Z for H, B to F and Al to Cl, cc-pwCVnZ for the d block, and aug-cc-pwCVnZ less its highest diffuse shell for the heavier p block, with core potentials from Cu on. The d block's outer cores and the heavier p block's d shells are correlated, and other cores are frozen. On 14 small reactions of ours, the local approximation was 0.014 eV (0.6% of their mean size) from canonical CCSD(T) on average, and at most 0.04 eV (3%), and bound every complex a little too weakly.", "water": "With outer waters, a water molecule's chemical potential is the step from (H₂O)₁₂ to (H₂O)₁₃, by the means of about 16 searches of each. Without them, it's that of one molecule in the continuum, at 55.34 mol/L.", "properties": "Charges, spins and Wiberg's bond orders are of ωB97M-V's orbitals in SMD, in intrinsic atomic orbitals that are built on the free atoms' Hartree–Fock orbitals. The frontier levels are that calculation's too, where the lowest empty one is often a diffuse state, and the dipole is about the centre of mass.", "tests": "Of 464 species that were searched again with twice the starts, 13 came out over 14 kJ/mol lower with outer waters, which is 2.5 powers of ten in a constant, and 13 as much higher. The largest fall was 25 kJ/mol. Of 925 searches of outer waters on ions that had several, 1 ended over 25 kJ/mol above their middle one, or the lower of two. Such a stray is left out, but wouldn't be noticed in a complex with a ligand, which nearly always has only one. In 189 reactions with no outer waters, ωB97M-V/def2-QZVPPD was 2.9 kJ/mol from the main method on average (4.2% of their free energies' mean size). In 189 reactions with no outer waters, ωB97M-V by Psi4 was 0.9 kJ/mol from the main method on average (1.3% of their free energies' mean size).", "runs": "The runs below include those on rival forms, whose warnings needn't apply to the forms that are used."}, "results": [{"model": "with 12 outer waters", "equation": "[Pt(NH₃)(OH)₄(H₂O)] + NH₃ ⇌ [Pt(NH₃)₂(OH)₄] + H₂O", "known_error": "We found too few measured constants of this sort to check it. As a rough guide, this is the check of our binding constants. Against 553 binding constants that were measured, or follow from measured constants, ωB97M-V's values with 12 outer waters were 2.5 powers of ten off on average (50% of their mean size), with a mean error of +1.8.", "scatter": "Independent searches of one solute's outer waters scatter by about 6 kJ/mol, which here is a standard deviation of about 1.5 in the value.", "log₁₀ K of exchange": {"ωB97M-V": 10.2, "PBE0-D3(BJ)": 9.8, "r²SCAN-D4": 8.9, "CCSD(T)": 11.2}, "agreement": "The 4 methods agree in sign, and span 2.3, or 23% of ωB97M-V's value. They share the structures and the model of the water, whose errors aren't in that spread."}, {"model": "with no outer waters", "equation": "[Pt(NH₃)(OH)₄(H₂O)] + NH₃ ⇌ [Pt(NH₃)₂(OH)₄] + H₂O", "known_error": "We found too few measured constants of this sort to check it. As a rough guide, this is the check of our binding constants. Against 553 binding constants that were measured, or follow from measured constants, ωB97M-V's values with no outer waters were 9.3 powers of ten off on average (185% of their mean size), with a mean error of +9.3.", "log₁₀ K of exchange": {"ωB97M-V": 12.6, "PBE0-D3(BJ)": 13.6, "r²SCAN-D4": 12.6, "LC-ωPBE-D3(BJ)": 13.9, "CCSD(T)": 13.6}, "agreement": "The 5 methods agree in sign, and span 1.3, or 10% of ωB97M-V's value. They share the structures and the model of the water, whose errors aren't in that spread.", "in_another_continuum": {"ωB97M-V in C-PCM": 12.0}}], "free_energy's_parts_kJ_per_mol": {"ωB97M-V energy in a vacuum": -58.3, "ωB97M-V SMD solvation": -27.0, "B3LYP-D4 nuclear motion, with spin and symmetry": 13.1, "total with no outer waters": -72.2, "ωB97M-V change to the model with outer waters": 13.9, "total with 12 outer waters": -58.2}, "species": [{"species": "[Pt(NH₃)(OH)₄(H₂O)]", "spin": "singlet", "spins_tried": ["singlet"], "coordination_number": 6, "shape": "octahedral", "opposite_each_other": ["H₂O and OH", "NH₃ and OH", "OH and OH"], "bonds_to_the_centre": [{"donor": "NH₃", "B3LYP-D4_lengths_Å": [2.071], "ωB97M-V_bond_orders": [0.41]}, {"donor": "OH", "B3LYP-D4_lengths_Å": [1.966, 1.998, 2.016, 2.018], "ωB97M-V_bond_orders": [0.6, 0.49, 0.46, 0.46]}, {"donor": "H₂O", "B3LYP-D4_lengths_Å": [2.111], "ωB97M-V_bond_orders": [0.27]}], "ωB97M-V_charges_e": {"Pt": 1.7, "NH₃": 0.33, "OH, on average": -0.56, "H₂O": 0.2}, "most_positive_proton": {"on": "O", "ωB97M-V_charge_e": 0.445, "B3LYP-D4_bond_length_Å": 0.976}, "ωB97M-V_levels_eV": {"highest filled": -9.859, "lowest empty": 0.469}, "ωB97M-V_dipole_D": 8.32, "ωB97M-V_SMD_solvation_energy_kJ_per_mol": -154.8, "CCSD_T1_diagnostic": 0.0177, "B3LYP-D4_zero_point_energy_kJ_per_mol": 311.5, "symmetry_number": 1, "searched": {"relaxations by the learned potential": 132, "constitutions ranked by DFT": 3, "forms that DFT began to relax": 8}, "its_clusters_with_outer_waters": [{"hydrogen_bonds_given_to_the_outer_waters": 7, "hydrogen_bonds_taken_from_them": 7, "ωB97M-V_charge_on_them_e": -0.23, "B3LYP-D4_bonds_to_the_centre_Å": {"NH₃": [2.058], "OH": [1.995, 2.018, 2.024, 2.027], "H₂O": [2.06]}, "ωB97M-V_chemical_potential_less_that_with_no_outer_waters_kJ_per_mol": -35.7}]}, {"species": "NH₃", "spin": "singlet", "most_positive_proton": {"on": "N", "ωB97M-V_charge_e": 0.304, "B3LYP-D4_bond_length_Å": 1.023}, "ωB97M-V_most_negative_donor's_charge_e": -0.91, "ωB97M-V_levels_eV": {"highest filled": -10.225, "lowest empty": 1.528}, "ωB97M-V_dipole_D": 2.06, "ωB97M-V_SMD_solvation_energy_kJ_per_mol": -13.8, "CCSD_T1_diagnostic": 0.0081, "B3LYP-D4_zero_point_energy_kJ_per_mol": 88.7, "symmetry_number": 3, "searched": {"relaxations by the learned potential": 88, "constitutions ranked by DFT": 1, "forms that DFT began to relax": 1}, "its_clusters_with_outer_waters": [{"hydrogen_bonds_given_to_the_outer_waters": 0, "hydrogen_bonds_taken_from_them": 1, "ωB97M-V_charge_on_them_e": -0.11, "ωB97M-V_chemical_potential_less_that_with_no_outer_waters_kJ_per_mol": 13.4}, {"hydrogen_bonds_given_to_the_outer_waters": 0, "hydrogen_bonds_taken_from_them": 1, "ωB97M-V_charge_on_them_e": -0.12, "ωB97M-V_chemical_potential_less_that_with_no_outer_waters_kJ_per_mol": 7.4}, {"hydrogen_bonds_given_to_the_outer_waters": 1, "hydrogen_bonds_taken_from_them": 1, "ωB97M-V_charge_on_them_e": -0.1, "ωB97M-V_chemical_potential_less_that_with_no_outer_waters_kJ_per_mol": 12.0}]}, {"species": "[Pt(NH₃)₂(OH)₄]", "spin": "singlet", "spins_tried": ["singlet"], "coordination_number": 6, "shape": "octahedral", "opposite_each_other": ["NH₃ and OH", "NH₃ and OH", "OH and OH"], "bonds_to_the_centre": [{"donor": "NH₃", "B3LYP-D4_lengths_Å": [2.071, 2.071], "ωB97M-V_bond_orders": [0.41, 0.41]}, {"donor": "OH", "B3LYP-D4_lengths_Å": [2.004, 2.004, 2.021, 2.021], "ωB97M-V_bond_orders": [0.49, 0.49, 0.46, 0.46]}], "ωB97M-V_charges_e": {"Pt": 1.67, "NH₃, on average": 0.32, "OH, on average": -0.58}, "most_positive_proton": {"on": "O", "ωB97M-V_charge_e": 0.379, "B3LYP-D4_bond_length_Å": 0.97}, "ωB97M-V_levels_eV": {"highest filled": -9.773, "lowest empty": 0.732}, "ωB97M-V_dipole_D": 11.17, "ωB97M-V_SMD_solvation_energy_kJ_per_mol": -164.8, "CCSD_T1_diagnostic": 0.0176, "B3LYP-D4_zero_point_energy_kJ_per_mol": 346.3, "symmetry_number": 2, "searched": {"relaxations by the learned potential": 176, "constitutions ranked by DFT": 3, "forms that DFT began to relax": 7}, "B3LYP-D4_harmonic_wavenumbers_cm⁻¹": "69 99 143 157 170 181 186 188 198 213 223 224 231 243 257 486 489 525 552 557 564 778 786 793 796 948 949 960 966 1280 1288 1567 1569 1580 1586 3426 3428 3535 3537 3544 3545 3766 3766 3777 3780", "B3LYP-D4_atoms_Å": "Pt 0.000 0.000 0.000; N -1.891 0.819 -0.214; H -2.621 0.190 0.135; H -1.983 1.715 0.274; H -2.074 0.986 -1.210; N -0.200 -0.119 2.058; H -0.328 0.806 2.482; H 0.651 -0.529 2.456; H -0.991 -0.709 2.338; O 1.852 -0.739 0.195; O 0.191 0.057 -1.994; O -0.772 -1.863 -0.133; O 0.738 1.874 0.164; H 1.694 1.777 0.291; H 0.678 0.875 -2.181; H 1.771 -1.686 -0.002; H -0.817 -2.071 -1.079", "its_clusters_with_outer_waters": [{"hydrogen_bonds_given_to_the_outer_waters": 8, "hydrogen_bonds_taken_from_them": 8, "ωB97M-V_charge_on_them_e": -0.42, "B3LYP-D4_bonds_to_the_centre_Å": {"NH₃": [2.058, 2.071], "OH": [2.018, 2.022, 2.028, 2.031]}, "ωB97M-V_chemical_potential_less_that_with_no_outer_waters_kJ_per_mol": -19.9}], "the_first_cluster's_B3LYP-D4_atoms_Å": "Pt 0.000 0.000 0.000; N -1.774 0.915 -0.501; H -2.563 0.273 -0.330; H -1.940 1.790 0.020; H -1.765 1.166 -1.497; N -0.758 -0.329 1.898; H -0.909 0.560 2.394; H -0.113 -0.900 2.458; H -1.650 -0.832 1.854; O 1.749 -0.904 0.499; O 0.702 0.288 -1.870; O -0.774 -1.784 -0.554; O 0.700 1.809 0.591; H 1.662 1.741 0.729; H 1.556 0.769 -1.819; H 1.969 -1.497 -0.236; H -0.362 -2.044 -1.402; O 0.026 3.861 -1.027; H 0.321 3.098 -0.460; H 0.861 4.222 -1.399; O -2.287 3.722 0.642; H -1.571 4.000 0.038; H -1.810 3.454 1.459; O -0.663 -3.644 1.412; H -0.659 -3.008 0.648; H 0.086 -3.339 1.967; O 3.513 1.053 0.678; H 4.297 0.886 1.221; H 2.975 0.210 0.666; O -0.780 2.187 -3.145; H -0.216 1.445 -2.812; H -0.580 2.895 -2.491; O 3.143 1.785 -1.891; H 3.816 1.430 -2.491; H 3.444 1.545 -0.978; O 1.421 -2.317 2.736; H 2.237 -2.591 3.178; H 1.694 -1.833 1.909; O -3.434 -1.588 -0.092; H -3.454 -1.938 0.824; H -2.500 -1.759 -0.372; O 2.503 4.451 -2.156; H 2.815 3.518 -2.061; H 3.118 4.978 -1.624; O 0.751 -2.115 -2.989; H 0.217 -2.086 -3.797; H 0.810 -1.167 -2.680; O -3.073 -2.843 2.429; H -2.170 -3.154 2.156; H -2.935 -2.352 3.253; O -0.740 2.585 2.665; H -0.075 2.373 1.949; H -0.252 3.051 3.360"}], "run_times": ["a search by a learned potential (OrbMol-v2, with a cheap continuum), with single points and forces by B3LYP-D4 in C-PCM water in PySCF, 2 runs (16 to 20 atoms): 253 to 357 s each on 8 vCPUs (AMD EPYC).", "relaxation of the likeliest forms by B3LYP-D4 in C-PCM water, in PySCF, 2 runs (16 to 20 atoms): 280 to 354 s each on 8 vCPUs (Intel Xeon).", "a search by a learned potential (OrbMol-v2, with a cheap continuum), with single points by B3LYP-D4 in C-PCM water in PySCF, 2 runs (3 to 4 atoms): 18 to 19 s each on 8 vCPUs (AMD EPYC, Intel Xeon).", "relaxation of the likeliest forms by B3LYP-D4 in C-PCM water, in PySCF, 2 runs (3 to 4 atoms): 17 to 23 s each on 4 vCPUs (AMD EPYC).", "vibrations by B3LYP-D4 in C-PCM water, in PySCF, 2 runs (3 to 4 atoms): 5 to 7 s each on 4 vCPUs (AMD EPYC).", "def2-TZVPD single points in PySCF, in four functionals in SMD water, and in ωB97M-V also in C-PCM and a vacuum, 10 runs (3 to 17 atoms): 11 to 704 s each on 4 vCPUs (AMD EPYC).", "vibrations by B3LYP-D4 in C-PCM water, in PySCF, 2 runs (16 to 17 atoms): 174 to 197 s each on 16 vCPUs (AMD EPYC).", "a search of outer waters by a learned potential (OrbMol-v2, with a cheap continuum), 5 runs (40 to 53 atoms): 514 to 1,015 s each on 32 vCPUs (AMD EPYC, Intel Xeon).", "relaxation with outer waters by B3LYP-D4 in C-PCM water, in PySCF, 5 runs (40 to 53 atoms): 252 to 840 s each on 16 vCPUs (AMD EPYC).", "vibrations with outer waters by B3LYP-D4 in C-PCM water, in PySCF, 7 runs (40 to 53 atoms): 763 to 2,170 s each on 32 vCPUs (AMD EPYC, Intel Xeon).", "def2-TZVPD single points in PySCF, in three functionals in SMD water, 2 runs (52 to 53 atoms): 1,034 to 1,163 s each on 16 vCPUs (AMD EPYC).", "def2-TZVPD single points in PySCF, in three functionals in SMD water, 3 runs (40 atoms): 663 to 699 s each on 8 vCPUs (AMD EPYC)."]}